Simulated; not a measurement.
{"material": "amorphous Zn₄₀Ga₃₀Sn₃₀ oxide", "nominal_atomic_percent": {"Ga": 12.24, "O": 59.18, "Sn": 12.24, "Zn": 16.33}, "how_its_cells_were_made": "The learned potential PET-MAD-S 1.6 cooled 6 melts of about 98 atoms (starting temperature 3000 to 3700 K) at 67 to 82 K/ps, with its pressure corrected to DFT's, to 45% of their starting temperature, and then to 300 K in a few ps. VASP, in r²SCAN+rVV10 without spin, then relaxed each glass's atoms and volume at 0 K. Springs kept the hot anions from pairing. So fast a quench leaves more disorder than a real glass has, and the composition may really crystallise or unmix.", "cells": 6, "density": {"method": "The volume that VASP's r²SCAN+rVV10 gave after the learned potential's quench.", "known_error": "It was 4% from the measured density (root mean square) in 45 oxide glasses and dense films.", "g_per_cm3": 5.86}, "thermal_conductivity": {"method": "Calculated by the harmonic theory of Allen and Feldman, in r²SCAN+rVV10 without spin, by our plane-wave PAW DFT code. That relaxed each cell's atoms again at its volume, to 0.003 eV/Å, and found its force constants by perturbation theory, at 500 eV and Γ. They were interpolated to 4×4×4 wavevectors, with the long-ranged forces of the Born charges. A mode's diffusivity sums its couplings to the others by the heat flux, and we gave that sum's delta function a Gaussian's standard deviation of 1 to 1.1 meV, which is four spacings of the lower half of the modes. The modes have Bose–Einstein statistics, and the structure is frozen at every temperature. Anharmonicity, the long free paths of sound waves, any electrons' heat and a film's interfaces are left out.", "known_error": "It usually reads low, and it failed its check on films. For about 55 bulk oxide glasses at room temperature, it gave a median 0.8 of the measured value, and 0.65 to 1.1 for eight in ten. About a quarter of those were measured as diffusivities, which we multiplied by our own heat capacities. For 19 oxide and nitride films the median was 0.8 too, but that range was 0.5 to 1.6, and it predicted the changes between one laboratory's films no better than assuming none. In–Zn and In–Ga–Zn oxides read 0.45 to 0.75, and no oxide of Hf or Zr could be checked. Other temperatures are nearly unchecked, and the cold values can be much lower still, as Si₃N₄'s was at 100 K.", "numerical_tests": "In tests on three to fourteen oxide cells each, other k-points, a higher cutoff or HSE06 moved the value at 300 K by under 2%. Twice the atoms moved Al₂O₃'s by 2%, and SiO₂'s by −1 ± 8%. VASP's force constants, with our own sum, agreed within 3% in two cells.", "cautions": ["Some of these results are doubtful; see the notes after them."], "at_300_k_w_per_m_k": 0.806, "its_standard_error_over_the_cells": 0.02, "by_cell_at_300_k_w_per_m_k": {"1": 0.799, "2": 0.854, "3": 0.797, "4": 0.865, "5": 0.78, "6": 0.74}, "thermal_diffusivity_at_300_k_mm2_per_s": 0.311, "by_temperature_w_per_m_k": {"100 K": 0.449, "150 K": 0.593, "200 K": 0.691, "250 K": 0.759, "300 K": 0.806, "400 K": 0.863, "500 K": 0.895, "600 K": 0.913}, "notes_on_the_results": {"cautions": ["In cell 5, the Bragg reflections are near or over our limit for a glass, so there may be some crystalline order."]}}, "minimum_thermal_conductivity": {"method": "Cahill and Pohl's formula, for comparison, with the speeds of sound from Voigt's averages of VASP's r²SCAN+rVV10 elastic constants. For those a learned potential proposed how the ions follow a strain.", "known_error": "For about 75 oxides and nitrides, the value at 300 K was a median 1.0 times the measured one, and 0.7 to 1.6 for eight in ten. Such cells' Young's moduli average about a fifth under the measured ones, so the speeds are probably a tenth low.", "longitudinal_and_transverse_speeds_km_per_s": [5.16, 2.64], "at_300_k_w_per_m_k": 0.97, "at_high_temperature_w_per_m_k": 1.1}, "thermodynamics": {"method": "Our harmonic sums over the same r²SCAN+rVV10 modes of our DFT code, at constant volume.", "known_error": "They weren't checked against measurements. They leave out anharmonicity, expansion, the glass transition and the configurational entropy.", "heat_capacity_j_per_g_k": {"100 K": 0.194, "150 K": 0.284, "200 K": 0.353, "250 K": 0.405, "300 K": 0.443, "400 K": 0.491, "500 K": 0.518, "600 K": 0.535}, "vibrational_entropy_at_300_k_j_per_k_and_mole_of_atoms": 20.9, "zero_point_energy_mev_per_atom": 65.7}, "vibrations": {"method": "Our sums over the same harmonic r²SCAN+rVV10 modes and Allen–Feldman diffusivities of our DFT code, with the cells pooled. A participation ratio is 1 where all atoms share a mode's energy equally.", "known_error": "They weren't checked against measurements. In four cells of various glasses, VASP's wavenumbers agreed within about 5 cm⁻¹ (root mean square). So small a cell describes the lowest band poorly, and overstates a localised mode's participation ratio.", "columns": ["per cent of the modes", "their mean diffusivity in mm²/s", "per cent of the conductivity at 300 K", "their mean participation ratio at Γ", "per cent of the infrared intensity at Γ, by the Born charges of every cell"], "by_wavenumber_per_cm": {"0 to 50": [1.6, 0.903, 6.0, 0.19, 0.2], "50 to 100": [8.4, 0.46, 16.0, 0.28, 1.2], "100 to 150": [11.5, 0.394, 18.5, 0.34, 2.2], "150 to 200": [9.9, 0.374, 14.7, 0.39, 4.1], "200 to 250": [9.0, 0.327, 11.2, 0.41, 5.5], "250 to 300": [7.9, 0.259, 7.4, 0.38, 6.2], "300 to 350": [6.7, 0.212, 4.9, 0.35, 8.3], "350 to 400": [5.5, 0.199, 3.5, 0.26, 10.6], "400 to 450": [5.1, 0.212, 3.3, 0.22, 11.9], "450 to 500": [5.6, 0.23, 3.5, 0.24, 11.9], "500 to 550": [5.9, 0.229, 3.4, 0.25, 12.4], "550 to 600": [6.0, 0.208, 2.9, 0.23, 8.8], "600 to 650": [5.6, 0.191, 2.2, 0.21, 7.1], "650 to 700": [4.8, 0.158, 1.4, 0.17, 4.5], "700 to 750": [3.9, 0.111, 0.7, 0.11, 3.3], "750 to 800": [2.1, 0.065, 0.2, 0.05, 1.6], "800 to 850": [0.4, 0.012, 0.0, 0.02, 0.2], "850 to 900": [0.1, 0.006, 0.0, 0.02, 0.2]}}, "dielectric_response": {"method": "Perturbation theory in r²SCAN+rVV10 by our DFT code, on a shifted 2×2×2 mesh, with the ions' part from the harmonic modes at Γ. One soft mode can dominate that part in a cell, so these are medians over every cell.", "known_error": "These weren't themselves checked against measurements. In 356 oxide cells both constants were a median 2% above those of a method in VASP, whose static constant erred by about 25% against measured oxides. That one was 1.6 to 1.8 times too high for five of nine films with much La or Zr, and only 0.4 to 0.6 of the four highest measured constants, those of Nb₂O₅, SrTa₂O₆, LaLuO₃ and a bismuth borate.", "electronic_dielectric_constant": 4.01, "static_dielectric_constant": 13.8, "mean_born_charges_e": {"Ga": 2.96, "O": -2.02, "Sn": 3.95, "Zn": 2.17}}, "run_times": ["r²SCAN+rVV10 relaxation, perturbation theory with a field and Allen–Feldman sums in our DFT code, 6 runs (98 atoms): 485 to 625 s each on 16 vCPUs (AMD EPYC)."]}